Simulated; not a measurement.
{"formula": "In2SnTe4", "space_group": "I-4", "property": "refractive index and optical absorption", "method": {"name": "r²SCAN+rVV10 by independent particles, moved to HSE06's gap, without excitons, local fields, phonons or spin–orbit coupling", "program": "dft", "known_error": "In our tests on 54 crystals with direct gaps over 1.2 eV, it missed the refractive index measured below the gap by 3% on average, while Abbe numbers were about a quarter too high, and absorption near the edge was often only half the measured."}, "notes": ["If p, d or f levels of Te form a band edge, spin–orbit coupling mixes them, which can brighten a weak or forbidden transition, though not one that parity forbids, and can shrink the spread between polarisations.", "Coordinates of k are in the reciprocal axes of the conventional cell."], "caution": "Some of these results are doubtful; see the notes after them.", "structure": {"cell": {"a": 7.308, "c": 9.256}, "sites": [["In", "2a", 0, 0, 0], ["In", "2c", 0, 0.5, 0.25], ["Sn", "2b", 0, 0, 0.5], ["Te", "8g", 0.2224, 0.2401, 0.8422]], "relaxed_in": "r²SCAN+rVV10", "starting_structure": "a calculated one from the Open Quantum Materials Database"}, "values": {"refractive_index_at_long_wavelengths": 3.63, "electronic_permittivity": 13.2, "refractive_index_at_589_nm": 3.27, "refractive_index_at_589_nm_by_polarisation": {"across c": 3.37, "along c": 3.1}, "birefringence_at_long_wavelengths": 0.636, "birefringence_at_589_nm": 0.265, "abbe_number": null, "onset_of_direct_absorption_at_1_per_μm_eV": 1.3, "onset_above_band_gap_eV": 0.6, "onset_of_direct_absorption_at_10_per_μm_eV": 1.56, "direct_absorption_at_589_nm_per_μm": 14, "efficiency_of_an_ideal_solar_cell_0.5_μm_thick_by_direct_absorption_percent": 14.0}, "ground_state": {"method": "r²SCAN+rVV10", "program": "dft", "energy_above_hull_meV_per_atom": 94, "magnetic_order": "none"}, "notes_on_the_results": {"notes": ["Every transition is moved up by 0.28 eV, which makes the least direct gap 1.19 eV, as in HSE06. The band gap in HSE06 is 0.70 eV, and without phonons nothing is absorbed between the two.", "The transition across r²SCAN+rVV10's least direct gap, at the zone-boundary point k = (0, 0, 1), is weak: its Kane energy 2|p|²/m is 0.23 eV, as a mean over polarisations (0.00 across c and 0.68 along c). The first transition at that point whose mean Kane energy is 1 eV or more lies 0.41 eV higher.", "Some polarisation reaches 1 per μm at 1.25 eV, and at 1.35 eV all of them do, a spread of 0.11 eV. By axis, it is first reached at 1.35 eV across c and 1.25 eV along c.", "Up to 8 eV, the mean ε₂, smoothed by 0.1 eV, has peaks of 22 at 1.7 eV and 17 at 3.2 eV.", "Light of 589 nm lies above the direct gap, so the index there is the real part of a complex one, which we haven't tested and which can change fast with the wavelength. The mean index rises by 1.1512 from 656 to 486 nm, for an Abbe number of 2.0, which doesn't count, since the crystal absorbs at or near those wavelengths.", "Sunlight (AM1.5G) offers 60.4 mA/cm² above the band gap of 0.70 eV, of which a film 500 nm thick on a mirror, with no reflection at its front, absorbs 36.6 by direct transitions. With only the radiative loss of a perfect absorber with that gap, a film's efficiency would be 14.0%. With so indirect a gap a real film also absorbs with a phonon's help, as silicon does, and could be far more efficient.", "Spin–orbit coupling, which is left out, narrows the least direct gap by 0.08 eV, and may move the onsets by as much.", "The onsets share the error of HSE06's gap. In our tests on 27 semiconductors to which it gave under 1 eV, HSE06 missed the measured gap by 0.2 eV on average.", "The remaining notes are on the crystal's structure and ground state.", "The crystal's relaxation moved far from the starting structure.", "In r²SCAN+rVV10, a gap as narrow as this crystal's is often half the real one, or less."]}, "run_times": {"this_property": ["HSE06 single point with band energies (7 atoms, 4×4×4 k-mesh, bands at 2 k-points): 28 s on 16 vCPUs (AMD EPYC).", "r²SCAN+rVV10 single point with independent-particle optics (7 atoms, 5×5×5 k-mesh, 95 bands, k·p interpolation between the k-points): 47 s on 4 vCPUs (AMD EPYC).", "r²SCAN+rVV10 single point with independent-particle optics (7 atoms, 5×5×5 k-mesh, 1 k-point for the optics, 13 empty bands): 29 s on 4 vCPUs (AMD EPYC).", "Together these used 13 vCPU-minutes."]}}